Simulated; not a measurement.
{"formula": "Tl3CrSb2Te6", "space_group": "C2/m", "property": "magnetic ground state among collinear orders", "method": {"name": "r²SCAN+rVV10", "program": "dft", "known_error": "On metals of V to Ni other than oxides and halides in our tests, it told rightly whether a magnet has a net moment or is an antiferromagnet in 82 of 96, made strong magnets' net moments 14% too large on average, and gave moments to 13 of 22 that have no magnetic order. Its competing phases and elements may have used any of our builds. Put on one zero, their energies agreed within 0.13 meV per atom in nine of ten, but about one magnetic run in fifty ended in another state."}, "notes": ["The moments are spins alone, and a site's is that within a sphere whose radius is about 0.4 of its atom's shortest bond.", "A label such as Te1 counts that element's sites, in the structure's order.", "The values with spin–orbit coupling rest on a further run, with no atom moved and the spins started along c. All the others leave it out.", "The polarisation is averaged over about 0.1 eV.", "Moments that are too large can reverse the polarisation's sign, as they do in iron.", "In our tests, without rVV10, r²SCAN made most magnetic metals' net moments too large, a few by over half. A weak moment can be several times too large, and even a large one may not be real."], "caution": "Some of these results are doubtful; see the notes after them.", "values": {"magnetic_order": "ferromagnetic", "kind_of_order_is_decided_in_this_method": false, "net_moment_μB_per_formula_unit": 3.01, "magnetisation_T": 0.092, "site_moments_μB": {"Cr": 3.2, "Sb": 0.04, "Te1": -0.06, "Te2": -0.06}, "spin_polarisation_at_fermi_level_percent": 54, "with_spin_orbit": {"sizes_of_spin_moments_μB": {"Cr": 3.22}, "net_spin_moment_μB_per_formula_unit": 3.01}, "without_it_on_the_same_k_points": {"sizes_of_spin_moments_μB": {"Cr": 3.19}, "net_spin_moment_μB_per_formula_unit": 3.0}, "list_of_orders": [{"order": "parallel spins", "energy_meV_per_magnetic_atom": 0}, {"order": "spins opposed in 2/3 of the Cr–Cr pairs at 7.45 Å and all at 8.27 Å", "energy_meV_per_magnetic_atom": 3.0}, {"order": "spins opposed in 2/3 of the Cr–Cr pairs at 7.45 Å and none at 8.27 Å", "energy_meV_per_magnetic_atom": 3.7}, {"order": "spins opposed in none of the Cr–Cr pairs at 7.45 Å and all at 8.27 Å", "energy_meV_per_magnetic_atom": 7.0}]}, "structure": {"cell": {"a": 7.451, "b": 12.903, "c": 8.266, "beta": 107.43}, "sites": [["Tl", "2a", 0, 0, 0], ["Tl", "4g", 0, 0.3234, 0], ["Cr", "2d", 0, 0.5, 0.5], ["Sb", "4h", 0, 0.1657, 0.5], ["Te", "4i", 0.2641, 0, 0.7113], ["Te", "8j", 0.2208, 0.3467, 0.7052]], "relaxed_in": "r²SCAN+rVV10", "starting_structure": "a calculated one from the Alexandria database"}, "ground_state": {"method": "r²SCAN+rVV10", "program": "dft", "energy_above_hull_meV_per_atom": 14}, "notes_on_the_results": {"notes": ["By their coarse meshes of k-points, the list's energies can be several meV off.", "The magnetic order is undecided, since the lowest states are too close to rank with confidence. One of them has opposed spins and no net moment, and the values are for another.", "This is the lowest state found from six collinear starts. The list's distances and energies, per Cr, are from rougher runs with fewer k-points, on the structure relaxed from parallel spins. With the two compared states relaxed and with the full k-points, the best other state lies 2.9 meV per Cr higher. The gap depends on the order: in r²SCAN+rVV10 and on the same k-points, another state, with opposed spins and no net moment, has a gap of 0.21 eV. The list leaves out further states, from +8.1 up.", "The minority spin has a gap of 0.60 eV, with the Fermi level within 0.05 eV of its lower edge.", "The ground state's bands, in r²SCAN+rVV10, touch or overlap only slightly, and that functional can close a real gap.", "Spin–orbit coupling takes the ground state's density of states at the Fermi level from 0.03 to 0.05 per eV per atom."]}}